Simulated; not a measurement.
{"formula": "AgIn", "space_group": "C2/m", "property": "optical response and colour of a metal", "method": {"name": "r²SCAN", "program": "dft", "known_error": "In our tests on 21 metals, its reflectance near 633 nm missed the measured one by 4 percentage points in the median, but by 19 to 28 in copper, TiN and AuAl₂, and in an earlier test by 38 in VN."}, "notes": ["The spectrum is that of independent particles, without local fields or spin–orbit coupling. The free electrons' damping isn't calculated, but taken as 0.1 eV. The transitions between bands are smeared by 0.1 eV, and their lifetimes, which would smooth peaks and dips, are left out.", "A reflectance is a flat surface's at normal incidence, and the colour is that of its mirror reflection in daylight. They and ε are means over polarisations. The film is free-standing and has that mean ε, and the sunlight is AM1.5G. The sphere is far smaller than the wavelength, and a value for a range is a mean over photon energy.", "r²SCAN puts the filled d bands of Ag too high, so any transitions from them begin too low, in a true metal by some tenths of an eV.", "The lowest plasmon is taken as the first energy at which ε₁ rises through zero with an ε₂ under 2, or under 5 if that zero is sharp. The strongest peak of energy loss can lie far higher. Over 8 eV ε₁ often grazes zero, so the plasmon can be many eV wide, and another zero could have counted. Its energy hasn't been tested against measurement."], "structure": {"cell": {"a": 11.882, "b": 3.005, "c": 4.951, "beta": 109.21}, "sites": [["Ag", "4i", 0.146, 0, 0.3188], ["In", "4i", 0.3925, 0, 0.2048]], "relaxed_in": "r²SCAN", "starting_structure": "a calculated one from the Alexandria database"}, "values": {"unscreened_plasma_energy_of_free_electrons_eV": 7.67, "least_unscreened_plasma_energy_over_polarisations_eV": 7.39, "polarisation_of_plasmon_and_onset": "none, as they are those of the mean ε", "lowest_plasmon_eV": 10.16, "interband_onset_eV": null, "reflectance_percent": {"450 nm": 77, "550 nm": 74, "633 nm": 78, "650 nm": 78}, "permittivity_at_633_nm": {"ε1": -23, "ε2": 21}, "interband_ε2": {"0.5 eV": 41, "0.75 eV": 41, "1 eV": 40, "1.25 eV": 36, "1.5 eV": 35, "2 eV": 19, "3 eV": 8.1, "5 eV": 2.4}, "plasmonic_quality_−ε1/ε2_at_633_nm": 1.1, "colour_CIELAB": {"L*": 90, "a*": 2, "b*": -1, "C*": 2}, "sunlight_absorbed_by_an_opaque_piece_percent": 21, "daylight_through_a_10_nm_film_percent": 18, "width_of_hyperbolic_range_eV": 0.0, "absorption_of_a_small_sphere_in_water_um2_per_um3": {"400 to 700 nm": 9.6, "700 to 1350 nm": 2.6}, "mean_interband_ε2_from_800_to_2500_nm": 38}, "ground_state": {"method": "r²SCAN", "program": "dft", "energy_above_hull_meV_per_atom": 51, "magnetic_order": "none"}, "notes_on_the_results": {"notes": ["The free electrons' plasma energy is 7.67 eV (7.9 at 9° from c, 7.7 along b and 7.4 nearly perpendicular to the bc plane). With the transitions between bands, the lowest plasmon lies at 10.16 eV, where the mean ε₁ rises through zero and ε₂, with the free electrons' part, is 1.0.", "The mean ε₂ of the transitions between bands is already over 1 at 0.3 eV, the lowest energy that is looked at, so no onset is given. A clear window, in which it stays under 1 just above the plasmon, is looked for only where the plasmon lies under 5 eV.", "At 633 nm, depending on the polarisation, the reflectance runs from 73 to 81%, a contrast of 8 points.", "Between 0.5 and 5 eV, a small sphere of it in water absorbs with its most prominent peak at 4.82 eV, where its cross-section for each volume is 217 μm² per μm³ and ε is −3.5 + 2.1i for the polarisation that absorbs most. The sphere's plasmon needs ε₁ near −3.5 and a small ε₂.", "The remaining notes are on the crystal's structure and ground state.", "Another structure of this formula, one from Alexandria in space group Pnma, lies 15 meV per atom below the crystal."]}, "run_times": {"this_property": ["r²SCAN single point with independent-particle optics (4 atoms, 768 k-points, 384-point k-mesh for the optics, 58 bands, k·p interpolation between the k-points): 82 s on 4 vCPUs (Intel Xeon)."]}}